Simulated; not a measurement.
{"formula": "La6Ru2IrAu", "space_group": "R3", "property": "orbital make-up of the electronic states", "method": {"name": "r²SCAN, with Löwdin's projections of the states", "program": "our DFT code", "known_error": "In our tests on 61 crystals, our DFT code and VASP agreed within 0.05 eV on a centre and 1 point on a share nine times in ten, but another choice of orbitals often changes a share by 10 to 60% of itself, and typically moves a centre by 0.1 eV, or by 0.3 for an early metal's d and 0.7 for a metal's p."}, "notes": ["Our DFT code projects the states on free atoms' orbitals, made orthogonal by Löwdin's method, and our own script averages over energy, so counts and shares are approximate.", "A shell's centre is the mean energy of the middle 80% of its filled states, over all its element's atoms, and its marks are the means around their 10% and 90% points. Its count includes its share of the bonds, so a formally empty shell has one too.", "Energies are from the Fermi level, and states are counted down to −12 eV, or −17 for La 5d. A shell may have gaps between its marks, so its centre is a mean and needn't be a level. Weight in a distant band can pull a mark far out, and the centre too.", "Densities of states are of both spins, and are converged to about 5%, except beside narrow peaks and in dips. Those at the Fermi level are averaged over about 0.1 eV, so beside a steep edge they take in its tail.", "The rest of the states lies in shells that aren't named, such as most elements' outer s, or in no orbital, as between the atoms. Most metals' empty p shells aren't projected on, so their neighbours' counts and shares take in part of that weight.", "The d shell of La is wide enough to take in part of the neighbours' states, so its weight in the filled states and at the Fermi level can be too high.", "The f shell of La is empty in the free atom, so its count is mixed in from other states, and its weight in the filled states and at the Fermi level depends much on the projection.", "These states are calculated without spin–orbit coupling, which would split Au 5d and Ir 5d."], "structure": {"cell": {"a": 7.275, "c": 19.998}, "sites": [["La", "9b", -0.0001, 0.6367, 0], ["La", "9b", 0.0126, 0.3442, 0.5054], ["Ru", "3a", 0, 0, 0.2553], ["Ru", "3a", 0, 0, 0.7602], ["Ir", "3a", 0, 0, 0.5827], ["Au", "3a", 0, 0, 0.0808]], "relaxed_in": "r²SCAN", "starting_structure": "a calculated one from the Alexandria database"}, "values": {"filled_shells": {"La 5d": {"electrons_per_atom": 2.1, "centre_eV": -1.94, "lower_mark_eV": -3.9, "upper_mark_eV": -0.4}, "La 4f": {"electrons_per_atom": 0.2, "centre_eV": -1.76, "lower_mark_eV": -3.5, "upper_mark_eV": -0.4}, "Ru 4d": {"electrons_per_atom": 7.5, "centre_eV": -1.81, "lower_mark_eV": -2.5, "upper_mark_eV": -1.1}, "Ir 5d": {"electrons_per_atom": 8.0, "centre_eV": -2.79, "lower_mark_eV": -3.2, "upper_mark_eV": -1.8}, "Au 5d": {"electrons_per_atom": 9.5, "centre_eV": -5.24, "lower_mark_eV": -5.3, "upper_mark_eV": -5.1}}, "states_at_the_fermi_level_per_eV_per_atom": 0.49, "mean_states_per_eV_per_atom_in_ranges_from_the_fermi_level": {"−1.5 to 0 eV": 0.75, "−0.3 to 0 eV": 0.63, "0 to 0.3 eV": 0.63, "0 to 1.5 eV": 1.16}, "shares_at_the_fermi_level_percent": {"La 5d": 58, "Ru 4d": 8, "La 4f": 6, "Ir 5d": 2, "Au 5d": 1, "the rest": 26}, "states_at_the_fermi_level_per_eV_per_atom_of_its_element": {"La 5d": 0.47, "La 4f": 0.05, "Ru 4d": 0.2, "Ir 5d": 0.1, "Au 5d": 0.029}}, "ground_state": {"method": "r²SCAN", "program": "our DFT code", "energy_above_hull_meV_per_atom": 77, "magnetic_order": "none"}, "notes_on_the_results": {"notes": ["Within 1.5 eV of the Fermi level the density of states, per eV and atom and averaged over about 0.1 eV, is highest (1.79) at +1.30 eV. Within 1.5 eV of the Fermi level it is lowest (0.46) at +0.05 eV."]}, "run_times": {"this_property": ["Our DFT code, r²SCAN single point with density of states (10 atoms, 6×6×6 k-mesh, 11×11×11 k-mesh for the density of states): 72 s on 16 vCPUs (AMD EPYC)."]}}